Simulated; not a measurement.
{"formula": "Cs3Sr2I2Cl5", "space_group": "I4/mmm", "property": "spin–orbit splittings at the band edges", "method": {"name": "r²SCAN with spin–orbit coupling", "program": "dft", "known_error": "In our tests on 11 semiconductors with no atom heavier than tellurium, r²SCAN's split-off energies were typically 5% under the measured ones (in Carrier and Wei, arXiv:cond-mat/0403409), while its gaps are usually too narrow, and its spin splittings have had only one test against measurement (Sakano et al., arXiv:1205.3005)."}, "notes": ["The bands, and so the gap, were made self-consistent with spin–orbit coupling, with no atom moved.", "The crystal has an inversion, which with time reversal keeps every level twofold, so no band's spins are split.", "The remaining notes are on the crystal's structure and ground state.", "The gap of a halide in r²SCAN+rVV10 is typically 25 to 35% too narrow, by our tests.", "With spin–orbit coupling a gap in r²SCAN+rVV10 is usually too narrow, so it needn't be nearer the real one than the gap without."], "values": {"r²SCAN_gap_without_the_coupling_eV": 4.88, "r²SCAN_gap_with_the_coupling_eV": 4.58, "valence_top_at": "Γ", "conduction_bottom_at": "Γ", "valence_spin_splitting_meV": 0, "valence_spin_splitting_coefficient_α_eV_Å": 0, "conduction_spin_splitting_meV": 0, "conduction_spin_splitting_coefficient_α_eV_Å": 0}, "structure": {"cell": {"a": 5.622, "c": 30.171}, "sites": [["Cs", "2a", 0, 0, 0], ["Cs", "4e", 0, 0, 0.1737], ["Sr", "4e", 0, 0, 0.4065], ["I", "4e", 0, 0, 0.2996], ["Cl", "2b", 0, 0, 0.5], ["Cl", "8g", 0, 0.5, 0.0897]], "relaxed_in": "r²SCAN+rVV10", "starting_structure": "a calculated one from the Alexandria database"}, "ground_state": {"method": "r²SCAN+rVV10", "program": "dft", "energy_above_hull_meV_per_atom": 33, "magnetic_order": "none"}, "notes_on_the_results": {"notes": ["Without the coupling, neither edge is a threefold level that lies clear of the other bands, so no split-off energy is given."]}, "run_times": {"this_property": ["r²SCAN single point, 2 runs (12 atoms): 7 s (25 k-points) and 14 s (100 k-points) on 4 vCPUs (Intel Xeon).", "r²SCAN single point with band energies, 2 runs (12 atoms, 25 k-points): 9 s (bands at 3 k-points) and 21 s (bands at 29 k-points) on 4 vCPUs (Intel Xeon).", "r²SCAN+SOC single point with band energies (12 atoms, 25 k-points, with a search for the band edges over many further k-points): 23 s on 16 vCPUs (Intel Xeon).", "Together these used 9.5 vCPU-minutes."]}}